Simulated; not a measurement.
{"material": "AlN with Sb on 4.17% of the cation sites, stress-free", "series": ["AlN with 2 X on cation sites, in a cell of 48 formula units, stress-free: the element X changes", "AlN with n Sb on cation sites, in a cell of 48 formula units, stress-free: the number n changes"], "method": "Plane-wave PAW DFT in our DFT code, with static nuclei, in a neutral periodic cell of 48 formula units, Al46Sb2N48. Structures were searched with the learned potential PET-MAD, which also proposed the steps, and relaxed on r²SCAN+rVV10's forces at the k-point (¼, ¼, ¼). Values in r²SCAN, PBEsol and LDA are each relaxed again in that functional, on its own lattice, and HSE06's are single points on the r²SCAN+rVV10 structures. Energies, gaps and charges are taken on four k-points that include Γ, after a search for lower electronic states, which also tries spin in the main method, and in the others if the gap is narrow. A gap is between the last filled and the first empty level there, a defect's included. The smooth cutoff is centred at 570 eV, or 510 eV in HSE06. The cell's size and c/a are free, and it keeps its hexagonal shape. The cations are in one fixed quasi-random arrangement. Coordinations are Hoppe's effective ones, with their weighted bond lengths. The dopants' and vacancies' sites aren't searched again in the reversed state, so it can differ in energy. Uniform reversal is a climbing elastic band on which the columns of atoms along c are held in step. The atoms are otherwise free. A barrier is its top over the starting state. That top wasn't tested for a second unstable direction, so a lower way may lie beside it. The polarisation is half the charge that a reversal moves along c, by Berry phases. Those phases, and the images' and the reversed state's energies, are at (¼, ¼, ¼). The steepest slope is the field along c at which the band's own path would run downhill throughout. Nothing is relaxed in a field, so it only estimates the intrinsic coercive field. Real films switch by nuclei and moving walls, at lower fields. The free path holds no atoms, and its barrier depends on the cell's size. It was searched with PET-MAD, on which its way between the saddles rests. The other methods have only the saddle that is highest in the main one.", "known_errors": ["The checks against measurements give mean differences, for r²SCAN+rVV10 unless another method is named. Our marks were set beforehand. A value's is in brackets, and changes between compositions or stresses have to be within 50% of their size, with 80% going the right way.", "The polarisation, against the remanent one of AlScN, AlBN, AlYN, AlGdN, GaScN and ZnMgO films: 7% off on 15 values (mark 10%); the changes are 37% off; 6 of 6 go the right way. This met our marks.", "The steepest slope of a uniform reversal's energy against its polarisation, in stress-free cells, against alloy films' coercive fields: 4.0 times as large on 9 values (mark 50%). This missed our marks. In clamped AlScN it's 6 times. Films switch by nuclei and moving walls.", "That slope's relative changes, against those of coercive fields: the changes are 39% off; 12 of 14 go the right way. This met our marks.", "Barriers have no measured values. Other dopants weren't checked, nor the effects of vacancies.", "VASP's r²SCAN+rVV10 differs by 1% on 6 barriers (of 228 meV per formula unit on average).", "In undoped crystals, on 24 barriers (of 409 meV per formula unit on average), the differences from the RPA are 3% for r²SCAN+rVV10, 4% for r²SCAN, 8% for PBEsol, 4% for LDA and 2% for HSE06.", "The free path is searched twice, the second time harder, and the lower sound one is kept. ", "Our DFT code warns that the Berry phases' mesh is coarse, but 2×2×4 k-points changed 7 polarisations by 0.2% at most.", "Another quasi-random arrangement of the dopants changed 12 uniform barriers by 4% on average, and 19 meV per formula unit at most."], "doubts": ["Some of these results are doubtful; see the notes after them."], "starting_state": {"r²SCAN+rVV10": {"a_A": 3.119, "c_A": 5.048, "c_over_a": 1.619, "mean_u": 0.3858, "least_and_most_buckling_of_a_column_A": [0.13, 0.63], "volume_per_cation_site_A3": 21.26, "by_element": {"Al": {"coordination": 4.0, "bond_A": 1.897, "bader_charge_e": 2.5}, "Sb": {"coordination": 3.1, "bond_A": 2.094, "bader_charge_e": 1.48}, "N": {"coordination": 3.9, "bond_A": 1.9, "bader_charge_e": -2.46}}}, "gap_eV": {"r²SCAN+rVV10": 2.41, "HSE06": 2.97}}, "uniform_reversal": {"by the layered hexagonal structure": {"motion": "Each buckled layer flattens, and buckles the other way.", "barrier_meV_per_formula_unit": null, "polarisation_uC_per_cm2": {"r²SCAN+rVV10": 126.7, "PBEsol": 126.1}, "no_polarisation": {"r²SCAN": "The gap falls under 0.15 eV on this route.", "LDA": "The gap falls under 0.15 eV on this route."}, "reversed_state's_energy_meV_per_formula_unit": {"r²SCAN+rVV10": -0.3, "r²SCAN": 0.0, "PBEsol": -1.3, "LDA": -1.4}, "no_field": "In r²SCAN+rVV10 and PBEsol the band takes another way, or is too irregular for one.", "r²SCAN+rVV10": {"anions'_mean_travel_against_the_cations_A": 1.169, "effective_charge_of_an_anion_over_that_travel_e": -2.88, "images": {"charge_switched_uC_per_cm2": [0.0, 3.6, -0.6, 3.1, 11.5, 33.5, 67.1, 111.9, 154.5, 186.8, 214.5, 233.7, 245.9, 248.8, 253.3], "energy_meV_per_formula_unit": [0.0, 12.7, 1.8, 21.1, 89.4, 183.6, 267.7, 297.4, 292.7, 273.2, 211.1, 130.8, 56.2, 12.4, -0.3], "largest_force_left_eV_per_A": 3.77}}, "top": {"r²SCAN+rVV10": {"a_A": 3.311, "c_A": 4.237, "c_over_a": 1.28, "mean_u": 0.4897, "least_and_most_buckling_of_a_column_A": [-0.12, 0.06], "volume_per_cation_site_A3": 20.11, "by_element": {"Al": {"coordination": 4.5, "bond_A": 1.942, "bader_charge_e": 2.52}, "Sb": {"coordination": 4.7, "bond_A": 2.239, "bader_charge_e": 1.54}, "N": {"coordination": 4.4, "bond_A": 1.944, "bader_charge_e": -2.48}}}, "gap_eV": {"r²SCAN+rVV10": 0.73, "HSE06": 1.27}}}}, "lowest_free_path_found": {"search": "PET-MAD relaxed 10 paths, towards 1 reversed state. The one that was kept, by its r²SCAN+rVV10 top, began as the route by the layered hexagonal structure, taken by single columns. It has 22 high summits in PET-MAD, of which r²SCAN+rVV10 refined 5.", "barrier_meV_per_formula_unit": {"r²SCAN+rVV10": 87.2, "HSE06": 85.0}, "PET-MAD": {"deepest_well_on_the_way_under_both_polar_states_meV_per_formula_unit": 22}, "r²SCAN+rVV10": {"barrier_eV_per_cell": 4.19, "columns_at_the_top": {"under a fifth of the way": 7, "on their way": 1, "over four fifths of the way": 16}}, "top": {"r²SCAN+rVV10": {"a_A": 3.141, "c_A": 5.071, "c_over_a": 1.615, "mean_u": 0.5413, "least_and_most_buckling_of_a_column_A": [-0.64, 0.69], "volume_per_cation_site_A3": 21.66, "by_element": {"Al": {"coordination": 3.9, "bond_A": 1.89, "bader_charge_e": 2.5}, "Sb": {"coordination": 4.0, "bond_A": 2.189, "bader_charge_e": 1.52}, "N": {"coordination": 3.9, "bond_A": 1.894, "bader_charge_e": -2.46}}}, "gap_eV": {"r²SCAN+rVV10": 2.18, "HSE06": 2.72}}}, "changes": {"from": "AlN, stress-free", "the barrier on the lowest free path found, in meV per formula unit": {"r²SCAN+rVV10": -7.8, "HSE06": -7.0, "methods_agree_on_the_sign": "yes among these, but there is no value in r²SCAN, PBEsol and LDA"}, "the polarisation that reverses by the layered hexagonal structure, in μC/cm²": {"r²SCAN+rVV10": -8.3, "PBEsol": -7.7, "methods_agree_on_the_sign": "yes among these, but there is no value in r²SCAN and LDA"}}, "notes_on_the_results": {"doubts": ["A force of 2.93 eV/Å is left in the top of the route by the layered hexagonal structure, so its energy isn't given.", "In r²SCAN, PBEsol and LDA, the top of the route by the layered hexagonal structure didn't settle, so it has no value there.", "r²SCAN+rVV10 found no saddle near the free path's top, which was only relaxed across PET-MAD's path, and wasn't relaxed in other functionals."]}, "run_times": ["one route's r²SCAN+rVV10 relaxations and elastic bands in our DFT code, with starts and steps from PET-MAD (96 atoms): 15,075 s on 8 vCPUs (Intel Xeon).", "a search for paths with PET-MAD, and its r²SCAN+rVV10 saddles in our DFT code, 2 runs (96 atoms): 3,919 to 7,414 s each on 16 vCPUs (AMD EPYC 9755).", "r²SCAN+rVV10 single points in our DFT code, with a search for lower electronic states and Bader charges (96 atoms): 495 s on 8 vCPUs (AMD EPYC 9755).", "the phases, bands and saddle relaxed again in r²SCAN, in our DFT code, with steps from PET-MAD (96 atoms): 5,864 s on 8 vCPUs (AMD EPYC 9755).", "r²SCAN single points in our DFT code, with a search for lower electronic states (96 atoms): 169 s on 8 vCPUs (AMD EPYC 9755).", "the phases, bands and saddle relaxed again in PBEsol, in our DFT code, with steps from PET-MAD (96 atoms): 4,100 s on 8 vCPUs (AMD EPYC 9755).", "PBEsol single points in our DFT code, with a search for lower electronic states (96 atoms): 176 s on 8 vCPUs (AMD EPYC 9755).", "the phases, bands and saddle relaxed again in LDA, in our DFT code, with steps from PET-MAD (96 atoms): 3,444 s on 8 vCPUs (AMD EPYC 9755).", "LDA single points in our DFT code, with a search for lower electronic states (96 atoms): 310 s on 8 vCPUs (AMD EPYC 9755).", "HSE06 single points in our DFT code, with a search for lower electronic states (96 atoms): 50 s on one H100.", "r²SCAN+rVV10 single points in our DFT code, with a search for lower electronic states and Berry phases (96 atoms): 409 s on 8 vCPUs (AMD EPYC 9755).", "r²SCAN single points in our DFT code, with a search for lower electronic states and Berry phases (96 atoms): 1,253 s on 8 vCPUs (AMD EPYC 9755).", "PBEsol single points in our DFT code, with a search for lower electronic states and Berry phases (96 atoms): 230 s on 8 vCPUs (AMD EPYC 9755).", "LDA single points in our DFT code, with a search for lower electronic states and Berry phases (96 atoms): 267 s on 8 vCPUs (AMD EPYC 9755)."]}